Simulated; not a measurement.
{"film": "amorphous In–Ga–Mg oxide (In:Ga:Mg = 1:1:1)", "defect": "a proton", "series": "Protons in whole cells of amorphous oxides, from film to film", "method": "Plane-wave PAW DFT in our DFT code, at the one k-point (¼, ¼, ¼) and at the film's own fixed lattice. r²SCAN found the structures, with the middle of a smooth cutoff at 330 eV in the searches and then at 540 eV. HSE06, DD-PBE0 and HISS are single points at those structures, at 510 eV. DD-PBE0 has 1/ε∞ = 0.3 of exact exchange, by the film's calculated ε∞, and HISS is a double range-separated hybrid. An even number of electrons was relaxed without spin, and then tested for a lower magnetic state in r²SCAN, but not in the hybrids. \"HSE06, relaxed\" has each structure converged again in HSE06. The search alone was at the k-point (½, ½, ½). A site is named by the metals about its O in the perfect film. The proton was relaxed from three starts on every O, and from more on the lower ones, with no anneal of the film. The hydride was relaxed in holes throughout the cell, and again about the lowest. A minimum or a hop wasn't kept if its atoms that move over 0.5 Å are 20 or more, and form a chain across the cell, and so join their own images. A glass can relax for good when it's disturbed. So at low or limiting minima the defect was undone and the film relaxed, and any gain of over 0.05 eV was added back there, and at each minimum that is nearer to that film than to the first. That test can miss a gain, so a low site may still owe some of its depth to one. It can also find a gain that a form hadn't taken, which puts that form too high. At −1, H was also searched throughout the cell as a hydroxyl beside two electrons that metals trap, mostly by drawing two metals together as the O between them made way, or by making room for a lone pair on any Sn, Sb or Ge. That search was at (¼, ¼, ¼), and passed over any form whose undoing left the glass itself lower. Each such form has its own correction for images. It had no hops, so how fast it arises is unknown. Hops between those minima were then tried in rounds, the likeliest to carry the flow first, by nudged elastic bands or from guessed saddles, and each saddle was converged and relaxed down both sides. It gets the lesser of their gains, and lies no lower than either. A converged elastic band also joins its own ends, at its top, and a low one that failed to was run longer, with twice the images. A band can step over a narrow saddle or a gain, or pass through a minimum or a hop that spans the cell, and so may join its ends too low. The search paired only minima whose O lie within 3.5 Å in the perfect film, and tried at most two hops between two O. But the film can shift two O together, so a last stage also allowed pairs whose O lie further apart, and any hop that was guessed to be low. It tried those that were likely to lower the way across, in up to six rounds. The long-range barrier is the top of the lowest way that was found from a site to its own periodic image, over the cell's lowest site, without the zero-point energy. The diffusivity D is that of one defect in equilibrium on the whole periodic network, as the mean of three axes. The search aims at the lowest way in any direction, so D is often that of one channel, which repeats from cell to cell. Rates are from harmonic transition-state theory with quantum modes and no thermal expansion, times Skodje and Truhlar's tunnelling factor for a parabolic barrier. A prefactor is one saddle's rate divided by exp(−barrier/kT), so it includes the zero-point energy, which the barrier leaves out. Every method's rate has r²SCAN's prefactor, in which any other mode within 15 cm⁻¹ of zero counts as 15. The modes are the whole cell's, at the search's settings. A site's share of the time includes its vibrations' free energy, and a rate from the lowest site counts only for that site's share. Only the sites and saddles that matter most were converged at 540 eV, and have their own hybrids and modes. The rest keep the search's energies, moved as those moved on average, though a hybrid can reorder them by a few tenths of an eV. A step's free energy is never taken as lower than that of either end. Where unconverged minima more than halved D in that way, the weightiest were converged too. A missed hop would make D too low, and a missed deeper site too high. A real film also has rarer and deeper sites than one cell, and other defects that trap, so fewer defects should move more slowly there. A formation energy has the Fermi level at the same method's conduction edge, with the atoms at rest, counts O from ½O₂ and H from ½H₂, and has Kumagai and Oba's correction for a charge's images, as the mean over the cell's converged structures at that charge. The level is the Fermi level at which the lowest forms that were found at the two charges tie, wherever they lie in the cell. It's counted from that edge, so one in the gap is negative. D at the edge is for the Fermi level at the conduction edge, if the proton freely becomes the cell's lowest hydride or, where that was searched, its lowest hydroxyl beside two trapped electrons, which are assumed not to move. It counts H's own three modes in each. A hydride can in fact hop, which may raise it by several decades where the (+1/−1) level is in the gap, while a lower form at −1 would lower it. A metal counts as bonded to O and to H within 2.65 and 2.45 Å for In, 2.35 and 2.2 Å for Ga and 2.65 and 2.45 Å for Mg. A bond to O is broken or made if it passes that by 0.15 Å on both sides.", "film's_making": "The film is modelled by 6 cubic and periodic cells of 154 atoms, with no surface and no hydrogen of their own. They're fully oxidised (In at +3, Ga at +3, Mg at +2), so no cation dopes them, and they have no carriers. A learned potential cooled each from a melt, at 30 K/ps from 1,900 to 700 K, at no pressure. Its cations began mixed at random, and cells so small can't show whether they would separate. r²SCAN relaxed the cells to zero pressure, though a cube keeps a shear stress, mostly of 1 to 2 GPa, and aged them: it put a vacancy (neutral, and +2) or a proton at each O, or a hydride beside each metal atom, relaxed, undid that and relaxed again, and kept forms that were over 0.04 eV lower with no O–O or metal–metal bond. A wider search can still find lower ones. A sputtered or ALD film isn't made so, and its structure may differ.", "known_errors": "The following tests are of the same methods in amorphous In–Ga–Zn oxides, and not in this film. In six cells of different compositions, r²SCAN's search went on with more starts at every O and about 70% more hops, but within its limits on which minima it pairs. That moved the barrier by at most 0.04 eV (3%), and D at 300 °C by at most 0.4 of a decade. An anneal by a learned potential, of 32 ps at up to 900 K, then led to a deeper site in two, by 0.12 and 0.18 eV (9 and 15% of the barrier, and about a decade in D), or in all six, by up to 0.5, if changes that span the cell count. In 14 cells the lowest site and the two weightiest saddles were converged again in a cell eight times as large, in r²SCAN at the lower cutoff and with no new search. The heights of 27 saddles moved by 0.12 eV (root mean square; 9% of the mean barrier), and by up to 0.3, while 1 didn't converge. None of those cells was of lowered density. Some of a site's depth in a hybrid may be a gain of the film's that r²SCAN lacks. The remaining tests were of single hops in such films. At the full cutoff and with opposite finite differences, 12 hops' r²SCAN prefactors moved by 0.08 of a decade (root mean square; 20%), but the harmonic approximation itself wasn't tested. At the same structures, 31 r²SCAN barriers differed in VASP by 0.05 eV (root mean square; 6%). Against the RPA at the same structures, 36 barriers of defects with H were on average 12% lower in r²SCAN, and 7 to 8% in HSE06 and DD-PBE0, while HISS's scattered by 12%. For 24 of bare vacancies, the root mean square difference was 5% in HSE06 and DD-PBE0, 10% in r²SCAN and 14% in HISS.", "lab_check": "Nothing that this method gives for defects in this film has been checked against measurements. Against six measured amorphous oxides with Sn or Mg, HSE06's gaps were on average 31% too narrow, and HISS's and DD-PBE0's 12 and 15% off (root mean squares). What follows is of the same method in oxides of In, Ga and Zn alone. For H⁺ in crystalline In₂O₃, HSE06's diffusivity at 450 °C was 6 times the measured one, within our bar of 30 times, but its activation energy was 44% (0.21 eV) too high, which misses our bar of 25%. In amorphous InGaZnO₄, HSE06's diffusivity (a geometric mean of eight cells) was off from four measured ones by a factor of 12 (from the logarithms' root mean square), within the bar of 30, being about 12 times too low at 100 °C and 19 times too high at 400. Its activation energy was 54% (0.44 eV) over the slope through those four, which misses the bar of 25%, and the other methods' were 46 to 68% over. The search was widened after the first comparison, in which HSE06 had a factor of 14 and 61%. The four are from one study, by way of a later paper's figure, of films rich in H whose ratio we took to be 1:1:1, and don't lie on one line: deuterium's slope up to 200 °C is 0.89 eV, and H's from 300 °C is 1.29. In crystalline ZnO, where we set no bar as measured slopes disagree, HSE06's diffusivity at 300 °C was about 85 times two measured ones, which traps may lower. Models of films' anneals and transistors' drift that were built on like calculations have missed their tests against measurements.", "cell": {"name": "cell 3", "atoms": "In22 Ga22 Mg22 O88", "side_Å": 12.36, "film's_density_g/cm³": 5.2, "defects_per_cm³": "5e+20"}, "search": "399 relaxations and 360 tried hops gave 251 minima and 271 saddles that were kept. Of those, 3 sites and 14 tops were converged at 540 eV and kept, which in r²SCAN at 300 °C have 100% of the defect's time and 47% of the resistance. The main ones are given.", "lowest_sites": [{"site": "O 150 (In2Mg2)", "hydrogen": [{"nearest_O_Å": 0.982, "next_O_Å": 1.9, "between_those_O_Å": 2.68, "nearest_O's_metals": "Mg at 2.10 Å (5 O), In at 2.12 Å (6 O), Mg at 2.34 Å (5 O)", "Bader_charge_e": 0.59}], "film's_change": {"furthest_move": "In by 0.99 Å", "move_over_0.5_Å": "1 In and 1 O", "bonds_broken": "1 In–O", "bonds_made": "2 In–O"}, "over_the_lowest_eV": {"r²SCAN": 0.0, "HSE06": 0.0, "DD-PBE0": 0.0, "HISS": 0.0, "HSE06, relaxed": 0.0}, "share_of_the_defect's_time_in_r²SCAN": {"100 °C": "83%", "400 °C": "73%"}}, {"site": "O 119 (InMg2)", "hydrogen": [{"nearest_O_Å": 0.998, "next_O_Å": 1.74, "between_those_O_Å": 2.62, "nearest_O's_metals": "Mg at 2.08 Å (5 O), Mg at 2.16 Å (5 O), In at 2.21 Å (5 O)", "Bader_charge_e": 0.59}], "film's_change": {"furthest_move": "In by 0.97 Å", "move_over_0.5_Å": "1 In and 1 O", "bonds_broken": "1 In–O", "bonds_made": "2 In–O"}, "over_the_lowest_eV": {"r²SCAN": 0.05, "HSE06": 0.04, "DD-PBE0": 0.05, "HISS": 0.05, "HSE06, relaxed": 0.04}, "share_of_the_defect's_time_in_r²SCAN": {"100 °C": "17%", "400 °C": "27%"}}], "lowest_way_across_in_r²SCAN": {"steps": 22, "sites": "O 100 (InGaMg), O 132 (Ga2Mg), O 120 (InGaMg2), O 78 (InMg3), O 77 (GaMg3), O 99 (InGaMg2), O 110 (In2Ga), O 103 (InGa2Mg), O 104 (Ga2Mg2), O 100 (InGaMg)"}, "limiting_steps": [{"step": "the proton moves to another O", "top": "a saddle", "sites": ["Ga2Mg2", "InGaMg"], "H_moves_Å": 2.4, "film's_change": {"furthest_move": "Ga by 0.59 Å", "move_over_0.5_Å": "1 Ga", "bonds_broken": "1 In–O and 1 Ga–O", "bonds_made": "1 Ga–O"}, "hydrogen": [{"nearest_O_Å": 1.136, "next_O_Å": 1.31, "between_those_O_Å": 2.44, "nearest_O's_metals": "Ga at 1.89 Å (4 O), Mg at 2.15 Å (5 O), In at 2.32 Å (6 O)", "Bader_charge_e": 0.58}], "atoms_within_3.5_Å_of_the_moving_H_xyz": "H 0.00 0.00 0.00; O 0.04 1.14 0.02; O 0.16 -1.30 0.14; Mg 1.19 0.14 1.54; Ga -1.55 -1.34 -0.60; In 0.52 0.96 -2.24; O -1.33 -0.28 -2.19; Ga -1.38 2.19 0.68; O 2.07 -0.43 -1.81; O -2.66 -0.54 0.60; Mg 1.56 -2.37 -1.07; O 2.93 0.55 0.69; O 1.21 -1.32 2.77; Ga 2.59 2.21 -0.01; O 1.18 1.66 2.80", "imaginary_wavenumber_cm⁻¹": 496, "over_the_lowest_site_eV": {"r²SCAN": 1.61, "HSE06": 1.52, "DD-PBE0": 1.52, "HISS": 1.53, "HSE06, relaxed": 1.51}, "prefactor_from_r²SCAN's_lowest_site_THz": {"100 °C": 47.0, "200 °C": 33.0, "300 °C": 25.0, "400 °C": 20.0}, "share_of_the_network's_resistance_in_r²SCAN": {"100 °C": "5%", "400 °C": "10%"}, "sets_the_barrier_in": ["r²SCAN", "HSE06", "DD-PBE0", "HSE06, relaxed"]}, {"step": "the proton moves to another O", "top": "a saddle", "sites": ["GaMg3", "InMg3"], "H_moves_Å": 2.06, "film's_change": {"furthest_move": "O by 0.59 Å", "move_over_0.5_Å": "1 O"}, "hydrogen": [{"nearest_O_Å": 1.162, "next_O_Å": 1.24, "between_those_O_Å": 2.39, "nearest_O's_metals": "Ga at 1.88 Å (4 O), Mg at 2.02 Å (4 O), Mg at 2.18 Å (5 O)", "Bader_charge_e": 0.58}], "atoms_within_3.5_Å_of_the_moving_H_xyz": "H 0.00 0.00 0.00; O 0.23 0.34 -1.09; O -0.14 -0.55 1.10; Mg 0.93 -1.59 -0.34; Mg 0.02 1.37 1.50; Ga -1.54 0.51 -1.67; Mg -2.09 -1.32 0.99; O -1.76 2.15 0.64; O -0.68 -2.66 -0.81; O -2.79 -0.30 -0.62; O 2.02 1.69 1.39; O 2.96 -0.86 -0.26; Mg 1.47 0.67 -2.65; Ga 3.11 1.01 0.01; O 1.54 -2.83 1.07; In 0.39 -2.14 2.68; O -1.40 -0.64 -3.12", "imaginary_wavenumber_cm⁻¹": 431, "over_the_lowest_site_eV": {"r²SCAN": 1.54, "HSE06": 1.44, "DD-PBE0": 1.43, "HISS": 1.42, "HSE06, relaxed": 1.43}, "prefactor_from_r²SCAN's_lowest_site_THz": {"100 °C": 38.0, "200 °C": 27.0, "300 °C": 21.0, "400 °C": 17.0}, "share_of_the_network's_resistance_in_r²SCAN": {"100 °C": "9%", "400 °C": "5%"}}, {"step": "the proton turns on its O", "top": "a saddle", "sites": ["GaMg3"], "H_moves_Å": 2.53, "film's_change": {"furthest_move": "O by 0.64 Å", "move_over_0.5_Å": "1 O"}, "hydrogen": [{"nearest_O_Å": 0.976, "next_O_Å": 1.96, "between_those_O_Å": 2.76, "nearest_O's_metals": "Ga at 1.93 Å (4 O), Mg at 2.07 Å (6 O), Mg at 2.33 Å (5 O)", "Bader_charge_e": 0.55}], "atoms_within_3.5_Å_of_the_moving_H_xyz": "H 0.00 0.00 0.00; O 0.25 -0.07 -0.94; Mg 1.86 0.41 0.27; O 0.17 1.29 1.47; Ga -1.55 -0.51 -1.45; Ga -1.51 1.71 0.79; O -2.44 0.25 -0.02; O 1.71 -0.94 1.87; Ga 0.79 0.26 2.96; O -1.33 2.64 -0.86; O 2.80 -1.21 -0.85; O 2.05 2.38 -0.45; Mg 1.95 -0.29 -2.52; O 0.77 -3.06 0.54; Ga 0.30 -2.37 2.18; O -1.44 -2.37 -1.68; O -1.25 0.12 -3.14; O -1.57 -2.60 1.54", "imaginary_wavenumber_cm⁻¹": 376, "over_the_lowest_site_eV": {"r²SCAN": 1.62, "HSE06": 1.52, "DD-PBE0": 1.49, "HISS": 1.47, "HSE06, relaxed": 1.52}, "prefactor_from_r²SCAN's_lowest_site_THz": {"100 °C": 5.9, "200 °C": 7.4, "300 °C": 8.5, "400 °C": 9.2}, "share_of_the_network's_resistance_in_r²SCAN": {"100 °C": "4%", "400 °C": "9%"}}, {"step": "the proton moves to another O", "top": "a saddle", "sites": ["In2Ga", "InGa2Mg"], "H_moves_Å": 0.9, "film's_change": {"furthest_move": "O by 0.55 Å", "move_over_0.5_Å": "1 O", "bonds_broken": "1 In–O", "bonds_made": "1 In–O"}, "hydrogen": [{"nearest_O_Å": 1.157, "next_O_Å": 1.27, "between_those_O_Å": 2.41, "nearest_O's_metals": "Ga at 1.88 Å (5 O), Mg at 2.09 Å (5 O), Ga at 2.21 Å (5 O), In at 2.44 Å (6 O)", "Bader_charge_e": 0.6}], "atoms_within_3.5_Å_of_the_moving_H_xyz": "H 0.00 0.00 0.00; O 0.08 -0.45 -1.06; O -0.02 0.22 1.25; In 0.11 -2.14 0.69; Ga 1.56 0.61 -1.54; Ga -1.71 1.04 1.14; O -2.47 0.33 -0.37; Mg -1.83 -0.97 -1.71; O 1.63 2.10 -0.50; In 1.89 1.45 1.48; O 2.90 -0.32 -0.08; O -1.67 -2.43 -0.33; O -1.30 2.80 0.72; Ga 0.87 -1.96 -2.47; O 1.52 -2.83 -0.90", "imaginary_wavenumber_cm⁻¹": 497, "over_the_lowest_site_eV": {"r²SCAN": 1.57, "HSE06": 1.49, "DD-PBE0": 1.49, "HISS": 1.53, "HSE06, relaxed": 1.49}, "prefactor_from_r²SCAN's_lowest_site_THz": {"100 °C": 31.0, "200 °C": 20.0, "300 °C": 15.0, "400 °C": 12.0}, "share_of_the_network's_resistance_in_r²SCAN": {"100 °C": "1%", "400 °C": "2%"}, "sets_the_barrier_in": ["HISS"]}], "long-range_barrier_eV": {"r²SCAN": 1.61, "HSE06": 1.52, "DD-PBE0": 1.52, "HISS": 1.53, "HSE06, relaxed": 1.5}, "its_range_across_methods": {"eV": 0.1, "percent_of_their_mean": 7}, "that_barrier_plus_the_lowest_site's_formation_energy_eV": {"r²SCAN": 0.71, "HSE06": 0.86, "DD-PBE0": 1.35, "HISS": 1.23, "HSE06, relaxed": 0.9}, "level_(+1/−1)_between_the_lowest_forms,_with_H⁻_alone_at_−1,_from_the_conduction_edge_eV": {"r²SCAN": 0.72, "HSE06": 0.57, "DD-PBE0": 0.08, "HISS": 0.24, "HSE06, relaxed": 0.52}, "that_level_with_the_lower_of_H⁻_and_a_hydroxyl_beside_two_trapped_electrons_eV": {"r²SCAN": 0.43, "HSE06": 0.25, "DD-PBE0": -0.19, "HISS": 0.05, "HSE06, relaxed": 0.21}, "methods_agree_on_that_one's_sign": false, "diffusivity": {"100 °C": {"log10_of_D_in_cm²/s": {"r²SCAN": -21.9, "HSE06": -21.1, "DD-PBE0": -21.2, "HISS": -21.8, "HSE06, relaxed": -21.1}, "range_in_decades": 0.8, "log10_of_D_at_the_edge": {"r²SCAN": -21.9, "HSE06": -21.1, "DD-PBE0": -26.5, "HISS": -21.9, "HSE06, relaxed": -21.1}, "proton's_over_deuteron's_in_r²SCAN": 2.3}, "200 °C": {"log10_of_D_in_cm²/s": {"HSE06": -16.9, "DD-PBE0": -16.9, "HISS": -17.4, "HSE06, relaxed": -16.8}, "range_in_decades": 0.6, "log10_of_D_at_the_edge": {"HSE06": -16.9, "DD-PBE0": -21.0, "HSE06, relaxed": -16.8}, "proton's_over_deuteron's_in_r²SCAN": 1.9}, "300 °C": {"log10_of_D_in_cm²/s": {"HSE06": -14.1, "DD-PBE0": -14.2, "HISS": -14.5, "HSE06, relaxed": -14.1}, "range_in_decades": 0.5, "log10_of_D_at_the_edge": {"HSE06": -14.1, "HSE06, relaxed": -14.1}, "proton's_over_deuteron's_in_r²SCAN": 1.7}, "400 °C": {"log10_of_D_in_cm²/s": {"r²SCAN": -12.6, "HSE06": -12.2, "DD-PBE0": -12.2, "HISS": -12.5, "HSE06, relaxed": -12.1}, "range_in_decades": 0.5, "log10_of_D_at_the_edge": {"r²SCAN": -12.6, "HSE06": -12.2, "DD-PBE0": -15.0, "HISS": -12.6, "HSE06, relaxed": -12.1}, "proton's_over_deuteron's_in_r²SCAN": 1.6}}, "Arrhenius_fit_of_D": {"activation_energy_eV": {"r²SCAN": 1.54, "HSE06": 1.49, "DD-PBE0": 1.49, "HISS": 1.55, "HSE06, relaxed": 1.49}, "log10_of_D0_in_cm²/s": {"r²SCAN": -1.0, "HSE06": -1.0, "DD-PBE0": -1.0, "HISS": -0.9, "HSE06, relaxed": -1.0}}, "notes": ["The defect was undone at 64 minima of charge +1, and the film gained under 0.05 eV at each."], "run_times": ["rough r²SCAN relaxations of a search, in our DFT code, 70 runs (154 atoms): 30 to 202 s each on 4 vCPUs (AMD EPYC, AMD EPYC 9755, Intel Xeon).", "rough r²SCAN searches for saddles, from guesses or nudged elastic bands, with their descents, in our DFT code, 356 runs (155 atoms): 82 to 2,069 s each on 4 vCPUs (AMD EPYC, AMD EPYC 9755, Intel Xeon).", "r²SCAN relaxation and single point, in our DFT code, 3 runs (155 atoms): 131 to 251 s each on 8 vCPUs (AMD EPYC, AMD EPYC 9755, Intel Xeon).", "single points in HSE06, DD-PBE0, HISS, with the search for lower states, in our DFT code, 17 runs (155 atoms): 36 to 80 s each on one H100.", "HSE06 relaxation and single point, in our DFT code, 3 runs (155 atoms): 20 to 28 s each on one H100.", "the whole cell's rough r²SCAN force constants, by finite differences, in our DFT code, 17 runs (155 atoms): 108 to 169 s each on one H100.", "r²SCAN saddle search and single point, in our DFT code, 14 runs (155 atoms): 167 to 790 s each on 8 vCPUs (AMD EPYC, AMD EPYC 9755, Intel Xeon).", "HSE06 saddle search and single point, in our DFT code, 14 runs (155 atoms): 27 to 56 s each on one H100.", "the molecule H₂ in each method, in our DFT code (2 atoms): 104 s on 8 vCPUs (AMD EPYC)."]}